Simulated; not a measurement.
{"formula": "IrTaO4", "space_group": "I4_1md", "property": "piezoelectric response", "method": {"name": "r²SCAN, from the Berry phases and stresses of strained cells, the Born charges and the vibrations at Γ, at 0 K", "program": "dft", "known_error": "In our tests of r²SCAN on three crystals like wurtzite, d₃₃ was 2 to 20% from the measured one, and a soft crystal's coefficients, or those whose electrons' and atoms' parts largely cancel, can be much further off."}, "notes": ["The coefficients are the independent ones of one domain, in Voigt's notation, with x along a and y in the plane of a and b. e is for a held strain, and d for a free crystal.", "The values leave out spin–orbit coupling.", "The remaining notes are on the crystal's structure and ground state.", "In our tests on compounds of Rh, Ir, Pd, Pt or Au with oxygen or a halogen, the gap in r²SCAN was typically 30 to 50% narrower than HSE06's, which may itself be too wide.", "With spin–orbit coupling a gap in r²SCAN is usually too narrow, so it needn't be nearer the real one than the gap without."], "structure": {"cell": {"a": 6.756, "c": 5.97}, "sites": [["Ir", "4a", 0, 0, 0], ["Ta", "4a", 0, 0, 0.4809], ["O", "8b", 0, 0.1978, 0.7387], ["O", "8b", 0, 0.2054, 0.2591]], "relaxed_in": "r²SCAN", "starting_structure": "a calculated one from the Alexandria database"}, "values": {"largest_longitudinal_e_C_per_m2": 1.21, "largest_longitudinal_d_pC_per_N": 6.1, "largest_shear_d_pC_per_N": 7.7, "size_of_hydrostatic_d_pC_per_N": 1.6, "largest_longitudinal_g_mV_m_per_N": 35.3, "largest_thickness_coupling_k2_percent": 2.4, "largest_shear_thickness_coupling_k2_percent": 2.8, "largest_clamped_film_e31f_C_per_m2": 0.97, "largest_harvesting_figure_GPa": 4.6, "e_C_per_m2": {"e15": -0.5, "e31": -0.03, "e33": 1.21}, "d_pC_per_N": {"d15": -5.6, "d31": -2.3, "d33": 6.1}, "elastic_constants_GPa": {"C11": 555, "C12": 36.2, "C13": 214, "C33": 358, "C44": 88.4, "C66": 29.3}}, "ground_state": {"method": "r²SCAN", "program": "dft", "energy_above_hull_meV_per_atom": 95, "magnetic_order": "none"}, "notes_on_the_results": {"notes": ["The longitudinal e is largest in size along c, at +1.21 C/m². Of that, +0.37 comes from the electrons with the atoms held, and +0.84 from the atoms' shifts, to which the vibration at 449 cm⁻¹ (93% O, by kinetic energy) gives +0.82.", "A plate's most nearly longitudinal thickness vibration has a coupling k² of up to 2.4%, with the plate's normal along c. Along it, the static permittivity with the cell held is 18.7, and the stiffness against stretching is 358 GPa. A shear thickness vibration's k² is up to 2.8%, with the normal along (x, y, z) = (0.36, 0.36, 0.86). Its motion is along (x, y, z) = (0.60, 0.60, −0.52), with an e of 0.59 C/m² in size and a stiffness at zero field of 68.9 GPa. The static permittivity along that normal is 20.4.", "In a film that its substrate holds in the plane, the transverse coefficient e₃₁,f, which is the charge on its faces for a stretch in the plane, is up to 0.97 C/m² in size, with the film's normal along (x, y, z) = (0.60, 0.60, 0.53). With that normal, e₃₁,f is +0.97 C/m² for a stretch along (x, y, z) = (−0.37, −0.37, 0.85), against +0.20 for one across that. Of the +0.97, +0.07 comes from the electrons with the atoms held, and +0.90 from the atoms' shifts, to which the vibration at 116 cm⁻¹ (45% Ir, 43% Ta and 12% O, by kinetic energy) gives +0.75. The harvesting figure e₃₁,f²/ε is up to 4.6 GPa, with the normal along (x, y, z) = (0.59, 0.59, 0.54), where the film's relative permittivity is 23.4.", "In size, the largest longitudinal d is 6.1 pC/N, along c. The largest voltage coefficient g of a plate with electrodes on its faces, which is d over the free crystal's permittivity, both along its normal, is 35.3 mV m/N, along c. The largest shear coefficient of any cut is 7.7 pC/N in size, with the field along any direction 31° from c, and the shear in a plane that contains the field. The hydrostatic coefficient, which is the polarisation that an equal pressure on all sides gives, is 1.6 pC/N in size. For a field along the polar axis, in whichever sense gives the larger result, the least of the three principal strain coefficients is −2.3 pC/N."]}, "run_times": {"this_property": ["r²SCAN DFPT Γ-point phonons, permittivity and Born charges with their ground state (12 atoms, 192 k-points, further k-points of its own for the field's response): 47 s on 16 vCPUs (AMD EPYC).", "r²SCAN single point with Berry-phase polarisation, 5 runs (12 atoms, 6×6×6 k-mesh): 36 to 63 s each on 4 vCPUs (AMD EPYC), summing to 4.2 min.", "Together these used 29 vCPU-minutes."]}}